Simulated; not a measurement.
{"formula": "CuAuZn2", "space_group": "I-4m2", "property": "orbital make-up of the electronic states", "method": {"name": "r²SCAN, with Löwdin's projections of the states", "program": "our DFT code", "known_error": "In our tests on 61 crystals, our DFT code and VASP agreed within 0.05 eV on a centre and 1 point on a share nine times in ten, but another choice of orbitals often changes a share by 10 to 60% of itself, and typically moves a centre by 0.1 eV, or by 0.3 for an early metal's d and 0.7 for a metal's p."}, "notes": ["Our DFT code projects the states on free atoms' orbitals, made orthogonal by Löwdin's method, and our own script averages over energy, so counts and shares are approximate.", "A shell's centre is the mean energy of the middle 80% of its filled states, over all its element's atoms, and its marks are the means around their 10% and 90% points. Its count includes its share of the bonds, so a formally empty shell has one too.", "In our tests against measurement (in arXiv:1505.05245 and arXiv:2007.11150), r²SCAN put the d states of Zn and Cd 1.6 to 3.2 eV too high.", "Energies are from the Fermi level, and states are counted down to −12 eV, or −17 for Zn 3d. A shell may have gaps between its marks, so its centre is a mean and needn't be a level. Weight in a distant band can pull a mark far out, and the centre too.", "Densities of states are of both spins, and are converged to about 5%, except beside narrow peaks and in dips. Those at the Fermi level are averaged over about 0.1 eV, so beside a steep edge they take in its tail.", "These states are calculated without spin–orbit coupling, which would split Au 5d."], "caution": "Some of these results are doubtful; see the notes after them.", "structure": {"cell": {"a": 3.741, "c": 8.053}, "sites": [["Cu", "2a", 0, 0, 0], ["Au", "2c", 0, 0.5, 0.25], ["Zn", "2b", 0, 0, 0.5], ["Zn", "2d", 0, 0.5, 0.75]], "relaxed_in": "r²SCAN", "starting_structure": "a calculated one from the Alexandria database"}, "values": {"filled_shells": {"Cu 3d": {"electrons_per_atom": 9.8, "centre_eV": -3.02, "lower_mark_eV": -4.4, "upper_mark_eV": -2.4}, "Au 5d": {"electrons_per_atom": 9.8, "centre_eV": -5.42, "lower_mark_eV": -7.4, "upper_mark_eV": -3.5}, "Zn 3d": {"electrons_per_atom": 10.0, "centre_eV": -7.78, "lower_mark_eV": -8.3, "upper_mark_eV": -6.8}}, "states_at_the_fermi_level_per_eV_per_atom": 0.22, "mean_states_per_eV_per_atom_in_ranges_from_the_fermi_level": {"−1.5 to 0 eV": 0.29, "−0.3 to 0 eV": 0.25, "0 to 0.3 eV": 0.19, "0 to 1.5 eV": 0.19}, "shares_at_the_fermi_level_percent": {"Cu 3d": 7, "Au 5d": 5, "Zn 3d": 1, "the rest": 87}, "states_at_the_fermi_level_per_eV_per_atom_of_its_element": {"Cu 3d": 0.059, "Au 5d": 0.044, "Zn 3d": 0.006}}, "ground_state": {"method": "r²SCAN", "program": "our DFT code", "energy_above_hull_meV_per_atom": 0, "magnetic_order": "none"}, "notes_on_the_results": {"notes": ["Within 1.5 eV of the Fermi level the density of states, per eV and atom and averaged over about 0.1 eV, is highest (0.32) at the lower end of that range. Within 1.5 eV of the Fermi level it is lowest (0.15) at +0.80 eV.", "The rest of the states lies in shells that aren't named, such as most elements' outer s, or in no orbital, as between the atoms. At the Fermi level it is so large that the named shells are a poor description. Most metals' empty p shells aren't projected on, so their neighbours' counts and shares take in part of that weight."]}, "run_times": {"this_property": ["Our DFT code, r²SCAN single point with density of states (4 atoms, 11×11×11 k-mesh, 19×19×19 k-mesh for the density of states): 39 s on 4 vCPUs (AMD EPYC)."]}}